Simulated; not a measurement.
{"formula": "Na6Pb3P4S16", "space_group": "R3m", "property": "lattice thermal conductivity", "of": {"temperature_K": 300}, "method": {"name": "the phonons' Boltzmann equation with three-phonon, four-phonon and isotope scattering, and wave-like tunnelling between branches, on forces from r²SCAN", "program": "The DFT code, phono3py 4.13 and FourPhonon 1.3, with our own scripts for the force constants", "known_error": "In our tests near 300 K, some in PBEsol, crystals that were too anharmonic for this method or had imaginary modes came out at 0.3 to 4 times the measured value."}, "notes": ["Wavevectors q are in the reciprocal axes of the conventional cell.", "The vibrations are calculated without spin–orbit coupling, which can shift them with such heavy atoms.", "The remaining notes are on the crystal's structure and ground state.", "The gap in r²SCAN is typically 20 to 30% too narrow, by our tests.", "With spin–orbit coupling a gap in r²SCAN is usually too narrow, so it needn't be nearer the real one than the gap without."], "caution": "Some of these results are doubtful; see the notes after them.", "structure": {"cell": {"a": 19.495, "c": 6.202}, "sites": [["Na", "18c", 0.0207, 0.2365, 0], ["Pb", "9b", 0.2448, 0.7552, 0.1314], ["P", "3a", 0, 0, 0.7834], ["P", "9b", 0.1581, 0.8419, 0.4397], ["S", "3a", 0, 0, 0.4536], ["S", "9b", 0.0991, 0.9009, 0.3648], ["S", "9b", 0.169, 0.831, 0.7642], ["S", "9b", 0.2755, 0.7245, 0.5563], ["S", "18c", 0.0973, 0.3661, 0.3007]], "relaxed_in": "r²SCAN", "starting_structure": "a measured one from the Crystallography Open Database"}, "values": {"conductivity_W_per_m_K": null}, "ground_state": {"method": "r²SCAN", "program": "dft", "energy_above_hull_meV_per_atom": 0, "magnetic_order": "none"}, "notes_on_the_results": {"notes": ["The conductivity isn't settled, since at 300 K the calculated widths of its phonons are on average 8.8% of their frequencies, and we trust this perturbation theory only up to 8%. The fitted force constants give no imaginary phonon.", "The solution itself came to 0.40 W/(m K), as a mean over directions. That and the figures below may be far off, and count as no values. In our tests, crystals that were too anharmonic mostly came out at 0.4 to 0.9 times their measured conductivities, but CuI at 4 times. The force constants were fitted to the forces in 50 randomly displaced supercells, with Born charges found by perturbation theory with r²SCAN.", "By direction, the solution came to 0.41 W/(m K) in the plane of a and b, and 0.39 along c.", "The heat capacity is 1.57 MJ/(m³ K). In displacements as large as classical thermal motion's, the cubic forces are 18% of the harmonic ones. The strongest bonds set that figure, which says little of a loosely held atom. Over all the modes, most of which carry little heat, the phonons' widths are on average 8.8% of their frequencies. Four-phonon collisions make 20% of the scattering of those that carry the heat.", "Half of the heat is carried by phonons below 24 cm⁻¹, and nine tenths below 103, in a spectrum that reaches 569 and whose widest gap runs from 290 to 404. Half is carried by free paths of over 12 nm, in modes that hold 0.31% of the heat capacity. Half is carried by phonons that are faster than 1.7 km/s, and half by those that live longer than 5.0 ps. These medians follow whichever modes still carry the heat, so more scattering can raise them.", "By frequency, in steps of 25 cm⁻¹ from zero, the shares of the heat are 56, 28, 3, 2, 2, 1, 1, 1, 0 and 0%, with 5% above 250. By branch, counted from the lowest at each wavevector, the first 6 carry 28, 28, 15, 11, 1 and 1%, and the other 81 together 17%.", "These are the 8 modes with the largest shares of the heat on this mesh of 189 wavevectors, each with its number of equivalent wavevectors, its frequency, speed and lifetime, and their joint share: branch 3 at q = (1/3, 0, 0), ×6, 24 cm⁻¹, 3.3 km/s, 6.2 ps, 11.5%; branch 2 at q = (1/3, 0, 0), ×6, 13 cm⁻¹, 1.9 km/s, 14 ps, 9.0%; branch 1 at q = (1/3, 0, 0), ×6, 13 cm⁻¹, 2.0 km/s, 13 ps, 9.0%; branch 4 at q = (1/3, 0, 1/7), ×6, 32 cm⁻¹, 2.5 km/s, 5.0 ps, 5.4%; branch 2 at q = (0, 1/3, 1/7), ×6, 20 cm⁻¹, 1.7 km/s, 8.3 ps, 4.3%; branch 1 at q = (1/3, 0, 1/7), ×6, 19 cm⁻¹, 1.7 km/s, 8.3 ps, 4.1%; branch 4 at q = (0, 1/3, 1/7), ×6, 33 cm⁻¹, 2.5 km/s, 3.5 ps, 3.7%; branch 1 at q = (0, 1/3, 1/7), ×6, 18 cm⁻¹, 1.6 km/s, 7.7 ps, 3.6%. The modes nearest Γ also stand for the longer waves that the mesh misses, so their shares, and those of the lowest frequencies, depend on the mesh. The four-phonon rates are sampled at random, so the lifetime and share of a mode that is scattered mostly that way can be far off.", "It would be 14% higher without four-phonon scattering, the same with one isotope of each element, and the same by relaxation times. Tunnelling between modes gives 55% of it, or 0.22 W/(m K), which is left out of the shares of the heat above. Our own correction for the longest sound waves, which phono3py's mesh samples poorly, gives 10% of the conductivity. In grains of 100 nm, whose walls scatter every phonon, it is 0.38 W/(m K), or 95% as much. That includes 0.22 W/(m K) of tunnelling, which was calculated again with the walls' scattering added to the modes' widths. Of the heat in those grains, tunnelling aside, half is carried below 24 cm⁻¹ and nine tenths below 119, and the lowest three branches carry 68%. With tunnelling, the conductivity within such a grain is 0.38 W/(m K) along a, 0.38 along b and 0.37 along c. Tunnelling isn't calculated again for the mean values without four-phonon scattering and with one isotope of each element, but is held at 0.22 W/(m K).", "By the fitted force constants, the lowest optical mode at Γ is 31 cm⁻¹, moving the atoms mostly perpendicular to c, with 87% of its kinetic energy on Pb; and the lowest mode of the waves that double the cell, at q = (1/2, 0, 1/2), is 27 cm⁻¹, moving the atoms mostly perpendicular to c, with 75% of its kinetic energy on Pb, 15% on Na and 10% on S. Under 40 cm⁻¹ the fit can be off by tens of cm⁻¹, and can hide a weak instability. A mode can be low because its atoms are heavy, so these shares needn't show which atom is held most loosely.", "At 300 K its phonons are strongly damped. Heat then also shifts their frequencies, which is left out, and can change the value by a third or more.", "A separate calculation of its harmonic spectrum, by frozen waves, found no imaginary mode at its own wavevectors."]}, "run_times": {"this_property": ["Drawing of randomly displaced supercells: 3 s on 4 vCPUs (Intel Xeon).", "r²SCAN single point, 54 runs: from 10 s (87 atoms, 3 k-points) to 76 s (145 atoms, 2×2×2 k-mesh) on 16 vCPUs (AMD EPYC), summing to 24 min.", "r²SCAN DFPT permittivity and Born charges with their ground state (29 atoms, 28 k-points, further k-points of its own for the field's response): 37 s on 16 vCPUs (AMD EPYC).", "phono3py and FourPhonon, phonon Boltzmann transport with three-phonon scattering and randomly sampled four-phonon processes, after a fit of force constants to given forces (29 atoms, 189 three-phonon q-points): 6.6 min on 16 vCPUs (AMD EPYC).", "Together these used 8.4 vCPU-hours."]}}